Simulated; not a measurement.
{"formula": "BaCuTe2S4", "space_group": "I-42m", "property": "optical response and colour of a metal", "method": {"name": "r²SCAN", "program": "dft", "known_error": "In our tests on 21 metals, its reflectance near 633 nm missed the measured one by 4 percentage points in the median, but by 19 to 28 in copper, TiN and AuAl₂, and in an earlier test by 38 in VN."}, "notes": ["The spectrum is that of independent particles, without local fields or spin–orbit coupling. The free electrons' damping isn't calculated, but taken as 0.1 eV. The transitions between bands are smeared by 0.1 eV, and their lifetimes, which would smooth peaks and dips, are left out.", "A reflectance is a flat surface's at normal incidence, and the colour is that of its mirror reflection in daylight. They and ε are means over polarisations. The film is free-standing and has that mean ε, and the sunlight is AM1.5G. The sphere is far smaller than the wavelength, and a value for a range is a mean over photon energy. The dip is the lowest clear local minimum from 390 to 750 nm, and its place is only rough.", "The lowest plasmon is taken as the first energy at which ε₁ rises through zero with an ε₂ under 2, or under 5 if that zero is sharp. The strongest peak of energy loss can lie far higher. Over 8 eV ε₁ often grazes zero, so the plasmon can be many eV wide, and another zero could have counted. Its energy hasn't been tested against measurement."], "values": {"unscreened_plasma_energy_of_free_electrons_eV": 3.55, "least_unscreened_plasma_energy_over_polarisations_eV": 1.97, "polarisation_of_plasmon_and_onset": "across c", "lowest_plasmon_eV": 14.59, "interband_onset_eV": null, "reflectance_percent": {"450 nm": 30, "550 nm": 31, "633 nm": 42, "650 nm": 44}, "permittivity_at_633_nm": {"ε1": -2.2, "ε2": 6.5}, "dip_in_reflectance": {"wavelength_nm": 400, "reflectance_percent": 26}, "interband_ε2": {"0.5 eV": 14, "0.75 eV": 19, "1 eV": 36, "1.25 eV": 22, "1.5 eV": 12, "2 eV": 6.0, "3 eV": 5.3, "5 eV": 6.0}, "plasmonic_quality_−ε1/ε2_at_633_nm": 0.34, "colour_CIELAB": {"L*": 64, "a*": 8, "b*": 5, "C*": 10}, "sunlight_absorbed_by_an_opaque_piece_percent": 55, "daylight_through_a_10_nm_film_percent": 57, "width_of_hyperbolic_range_eV": 0.0, "absorption_of_a_small_sphere_in_water_um2_per_um3": {"400 to 700 nm": 20, "700 to 1350 nm": 6.8}, "mean_interband_ε2_from_800_to_2500_nm": 22}, "structure": {"cell": {"a": 7.1, "c": 7.791}, "sites": [["Ba", "2a", 0, 0, 0], ["Cu", "2b", 0, 0, 0.5], ["Te", "4d", 0, 0.5, 0.25], ["S", "8i", 0.1928, 0.1928, 0.3363]], "relaxed_in": "r²SCAN", "starting_structure": "a calculated one from the Alexandria database"}, "ground_state": {"method": "r²SCAN", "program": "dft", "energy_above_hull_meV_per_atom": 113, "magnetic_order": "none"}, "notes_on_the_results": {"notes": ["The free electrons' plasma energy is 3.55 eV (4.1 across c and 2.0 along c). The plasmon is given for light polarised across c, where the crystal conducts best. That polarisation's ε₁ first rises through zero at 0.69 eV, but with an ε₂ of 28 that is too damped to count as a plasmon. The lowest zero that is sharp, or has little loss, is the plasmon at 14.59 eV.", "Up to 8 eV, the mean ε₂ of the transitions between bands has local peaks of 36 at 1.0 eV, 9.9 at 3.4 eV and 6.5 at 5.3 eV. For light polarised across c, the ε₂ of the transitions between bands is already over 1 at 0.3 eV, the lowest energy that is looked at, so no onset is given. A clear window, in which it stays under 1 just above the plasmon, is looked for only where the plasmon lies under 5 eV.", "At 633 nm, by axis, ε is −5.2 + 8.5i across c and 3.7 + 2.4i along c. Depending on the polarisation, it reflects 56% across c and 15% along c, a contrast of 41 points.", "Between 0.5 and 5 eV, a small sphere of it in water absorbs with its most prominent peak at 4.28 eV, where its cross-section for each volume is 42 μm² per μm³ and ε is 0.03 + 6.2i for the polarisation that absorbs most. The sphere's plasmon needs ε₁ near −3.5 and a small ε₂.", "From 5.18 eV to 6.69 eV, ε₁ is negative for one polarisation and positive for another, and that is the widest of several such stretches. But to count as hyperbolic it has to be larger in size than ε₂ in both, and no such range is 0.05 eV wide. Within that stretch it comes nearest at 5.68 eV, where ε is −0.92 + 5.7i across c and 3.4 + 4.8i along c."]}, "run_times": {"this_property": ["r²SCAN single point with independent-particle optics (8 atoms, 7×7×7 k-mesh, 103 bands, k·p interpolation between the k-points): 71 s on 4 vCPUs (Intel Xeon)."]}}